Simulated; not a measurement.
{"formula": "Nb3Mo3AlSn", "space_group": "R3", "property": "electric field gradients and quadrupole couplings", "method": {"name": "r²SCAN", "program": "dft", "known_error": "In our tests on 74 crystals, 83 quadrupole couplings of various elements lay typically 10% from the measured ones, and within 25% four times in five, though small ones can be far off."}, "notes": ["The gradients are for atoms at rest. Vzz is the tensor's principal value of largest size. A coupling is the size of eQVzz/h, for the isotope's tabulated quadrupole moment Q (Stone, IAEA, INDC(NDS)-0833, 2021).", "Spin–orbit coupling is left out, which can move the gradients at and beside Sn. In our tests it moved some heavy elements' by next to nothing, and Bi's in Bi₂Se₃ by over half."], "caution": "Some of these results are doubtful; see the notes after them.", "structure": {"cell": {"a": 7.261, "c": 8.877}, "sites": [["Nb", "9b", 0.0037, 0.7502, 0], ["Mo", "9b", 0.0845, 0.4145, 0.1617], ["Al", "3a", 0, 0, 0.2491], ["Sn", "3a", 0, 0, 0.746]], "relaxed_in": "r²SCAN", "starting_structure": "a calculated one from the Materials Project"}, "values": {"sites": {"Nb": {"Vzz_1e21_V_per_m2": 6.29, "asymmetry": 0.8, "isotope": "93Nb", "quadrupole_coupling_size_MHz": 48.7, "highest_NQR_line_MHz": 7.67}, "Mo": {"Vzz_1e21_V_per_m2": 9.73, "asymmetry": 0.61, "isotope": "95Mo", "quadrupole_coupling_size_MHz": 5.17, "highest_NQR_line_MHz": 1.46}, "Al": {"Vzz_1e21_V_per_m2": 0.01}, "Sn": {"Vzz_1e21_V_per_m2": 0.68, "asymmetry": 0.0}}}, "ground_state": {"method": "r²SCAN", "program": "dft", "energy_above_hull_meV_per_atom": 32, "magnetic_order": "none"}, "notes_on_the_results": {"notes": ["By Löwdin's projections, Al's p orbital along the axis of Vzz holds 0.81 electrons, and the two across it 0.81 each on average. These counts move charge from anions to cations, so they compare only between sites with like neighbours, and to about 0.03 electron. In our tests an imbalance of under 0.2 electron followed the gradient poorly.", "At Nb, Mo and Sn, a coarser mesh of k-points may change the gradient by up to a quarter, or by 0.04 × 10²¹ V/m² where it is small.", "At Al the asymmetry comes out as 0.00, with Vzz along c, and 27Al's coupling and highest NQR line as 0.041 and 0.012 MHz. Only Vzz is given as a value, and it shows only that the gradient is near zero, since in a metal so small a one may be mostly the k-mesh's noise.", "Where the asymmetry is near 1, Vzz's sign and axis say little."]}, "run_times": {"this_property": ["r²SCAN single point with electric field gradients, 2 runs (8 atoms): 17 s (1,372 k-points) and 37 s (3,456 k-points) on 16 vCPUs (AMD EPYC).", "r²SCAN single point (8 atoms, 686 k-points): 39 s on 4 vCPUs (AMD EPYC).", "Together these used 17 vCPU-minutes."]}}